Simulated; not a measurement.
{"formula": "ScCuAg", "space_group": "P4/mmm", "property": "orbital make-up of the electronic states", "method": {"name": "r²SCAN, with Löwdin's projections of the states", "program": "our DFT code", "known_error": "In our tests on 61 crystals, our DFT code and VASP agreed within 0.05 eV on a centre and 1 point on a share nine times in ten, but another choice of orbitals often changes a share by 10 to 60% of itself, and typically moves a centre by 0.1 eV, or by 0.3 for an early metal's d and 0.7 for a metal's p."}, "notes": ["Our DFT code projects the states on free atoms' orbitals, made orthogonal by Löwdin's method, and our own script averages over energy, so counts and shares are approximate.", "A shell's centre is the mean energy of the middle 80% of its filled states, over all its element's atoms, and its marks are the means around their 10% and 90% points. Its count includes its share of the bonds, so a formally empty shell has one too.", "Energies are from the Fermi level, and states are counted down to −12 eV, or −17 for Sc 3d. A shell may have gaps between its marks, so its centre is a mean and needn't be a level. Weight in a distant band can pull a mark far out, and the centre too.", "Densities of states are of both spins, and are converged to about 5%, except beside narrow peaks and in dips. Those at the Fermi level are averaged over about 0.1 eV, so beside a steep edge they take in its tail.", "The d shell of Sc is wide enough to take in part of the neighbours' states, so its weight in the filled states and at the Fermi level can be too high."], "caution": "Some of these results are doubtful; see the notes after them.", "values": {"filled_shells": {"Sc 3d": {"electrons_per_atom": 2.0, "centre_eV": -2.0, "lower_mark_eV": -5.4, "upper_mark_eV": -0.3}, "Cu 3d": {"electrons_per_atom": 9.7, "centre_eV": -3.04, "lower_mark_eV": -3.9, "upper_mark_eV": -2.5}, "Ag 4d": {"electrons_per_atom": 9.7, "centre_eV": -5.48, "lower_mark_eV": -6.0, "upper_mark_eV": -4.3}}, "states_at_the_fermi_level_per_eV_per_atom": 0.35, "mean_states_per_eV_per_atom_in_ranges_from_the_fermi_level": {"−1.5 to 0 eV": 0.43, "−0.3 to 0 eV": 0.36, "0 to 0.3 eV": 0.36, "0 to 1.5 eV": 0.46}, "shares_at_the_fermi_level_percent": {"Sc 3d": 52, "Cu 3d": 3, "Ag 4d": 2, "the rest": 43}, "states_at_the_fermi_level_per_eV_per_atom_of_its_element": {"Sc 3d": 0.55, "Cu 3d": 0.036, "Ag 4d": 0.024}}, "structure": {"cell": {"a": 3.406, "c": 8.655}, "sites": [["Sc", "1a", 0, 0, 0], ["Sc", "1d", 0.5, 0.5, 0.5], ["Cu", "2g", 0, 0, 0.3412], ["Ag", "2h", 0.5, 0.5, 0.1784]], "relaxed_in": "r²SCAN", "starting_structure": "a calculated one from the Open Quantum Materials Database"}, "ground_state": {"method": "r²SCAN", "program": "our DFT code", "energy_above_hull_meV_per_atom": 29, "magnetic_order": "none"}, "notes_on_the_results": {"notes": ["Within 1.5 eV of the Fermi level the density of states, per eV and atom and averaged over about 0.1 eV, is highest (0.94) at the upper end of that range. Within 1.5 eV of the Fermi level it is lowest (0.23) at +0.45 eV.", "The rest of the states lies in shells that aren't named, such as most elements' outer s, or in no orbital, as between the atoms. At the Fermi level it is so large that the named shells are a poor description. Most metals' empty p shells aren't projected on, so their neighbours' counts and shares take in part of that weight."]}, "run_times": {"this_property": ["Our DFT code, r²SCAN single point with density of states (6 atoms, 400 k-points, 2,888-point k-mesh for the density of states): 48 s on 4 vCPUs (Intel Xeon)."]}}